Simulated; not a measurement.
{"title": "NH₃(g) → NH₂* + H*, at neighbouring atoms of two dimers in one row (bare Ge and bare Ge) on Si(001)-2×1", "sort": "dissociative adsorption", "process": "epitaxy on Si from the vapour, or its doping, pretreatment or contamination", "equation": "NH₃(g) → NH₂* + H*", "surface": "Si(001)-2×1: rows of dimers, eight to a cell. It is clean. The site is neighbouring atoms of two dimers in one row (Ge and Ge), which are bare. In the equation, * marks a group on the surface.", "molecules": ["ammonia"], "series": [{"series": "dissociative adsorption, as the reaction changes (crystal: Si; face: (001)-2×1; cover of the other sites: none; at neighbouring atoms of two dimers in one row (bare Ge and bare Ge))", "what_changes": "the reaction", "here": "NH₃(g) → NH₂* + H*"}, {"series": "dissociative adsorption, as the site's atoms change (reaction: NH₃(g) → NH₂* + H*; crystal: Si; face: (001)-2×1; cover of the other sites: none; site: neighbouring atoms of two dimers in one row)", "what_changes": "the site's atoms", "here": "at neighbouring atoms of two dimers in one row (bare Ge and bare Ge)"}, {"series": "dissociative adsorption, as the site changes (reaction: NH₃(g) → NH₂* + H*; crystal: Si; face: (001)-2×1; cover of the other sites: none; site's atoms: Ge and Ge)", "what_changes": "the site", "here": "at neighbouring atoms of two dimers in one row (bare Ge and bare Ge)"}], "method": {"slab": "The slab has 7 atomic layers, and was built at the bulk's r²SCAN+rVV10 lattice constants. Its lowest two layers are held, as is the underside's ending of H. The top's reconstruction and cover were chosen, and weren't tested against others. For this record DFT relaxed all but the 64 held atoms of the slab's 144 (Ge₂Si₁₁₀H₃₂), in a periodic cell of 15.37 by 15.37 Å at 90° (2.36 nm²) that is 25 Å high.", "dft": "Plane-wave PAW DFT in our DFT code, with a cutoff of 510 eV (around which the plane waves fade out), the single k-point (0.25, 0.25), Gaussian smearing of 0.02 eV and a dipole correction. Each gas is one molecule in a box, at the same cutoff. Structures were converged on r²SCAN+rVV10's own forces, to 0.03 eV/Å unless a doubt says otherwise, by our optimiser, in which a learned potential only chooses the next point. Each energy is then a single point with a search for lower electronic states, magnetic ones included. The values in HSE06-D3(BJ), rev-vdW-DF2 and RPBE are such single points on r²SCAN+rVV10's structures, and not those methods' own minima or saddles. RPBE has no dispersion term, so can put a state that dispersion binds, as it does a large adsorbed molecule, far too high.", "search": "Paths were searched with the potential PET-MAD (PET-MAD-S 1.6, learned from r²SCAN without spin), with D3(BJ) added. From 2 choices of reacting atoms it relaxed 98 poses with the bonds half made, tried to climb from 4 of them to saddles, and drove the bonds from 10 other starts, and found 11 paths, repeats included. 2 of the lowest paths were then tried in DFT. The record gives one that runs downhill from the gas if there is one, and otherwise the lowest, preferring those without side reactions. Each saddle has a negative curvature in DFT, and was followed down on both sides. A lower path, or another reaction altogether, may exist. Any barrier between the gas and the path's start wasn't searched for in DFT.", "zero_point_terms": "They are harmonic, from the vibrations of 11 atoms at and around the reacting bonds, with all the others held. Each is for r²SCAN+rVV10's own states, and needn't suit a method whose value is between others.", "warnings": "The optimiser's points go through the program's interface for dynamics, which can warn of a trajectory's energy whenever the search jumps to an unrelated structure. A real change of electronic state at a given structure shows against its single point, and is then listed as a doubt."}, "known_errors": ["This sort of step missed our check against measurements. Against 3 measured activation energies of hydrides' and HCl's sticking on Si(001) and Ge(001), with zero-point terms added and the lowest of our mechanisms for each, r²SCAN+rVV10 was off by 0.33 eV on average (98% of their mean size), and too low in each. On the same structures the error was 0.26 eV (77%) in HSE06-D3(BJ), 0.21 eV (62%) in rev-vdW-DF2, 0.19 eV (57%) in RPBE. An apparent activation energy of sticking is only a rough measure of the saddle's energy from the gas.", "In 94 random steps of this kind, a second search with two to four times the tries found a path more than 0.1 eV lower, or one with no barrier, in 6, where barriers averaged 1.0 eV. Six slower ones hadn't ended, and neither search can find a mechanism that wasn't among its routes.", "On our structures, mostly of non-metals, VASP's single points repeated 133 of r²SCAN+rVV10's barriers to 0.008 eV on average (1% of their mean size), and 159 reaction energies to 0.012 eV (1%). A finer k-mesh moved such values by under 0.01 eV on average (under 1%), and by 0.17 eV at most.", "Energies are electronic ones, extrapolated to no smearing, with no zero-point, thermal or entropy terms and no spin–orbit coupling. They hold for this slab and coverage, and the slab's size wasn't varied for this case."], "doubts": ["Some of these results are doubtful; see the notes after them."], "reacting_bonds": {"site_and_mechanism": "NH₂ goes to a surface Ge atom and H to the other", "bonds_to_form": ["N145–Ge11", "H146–Ge15"], "bonds_to_break": ["N145–H146"]}, "outcome": "One saddle was found on the path.", "values": [{"quantity": "barrier", "definition": "The energy of the saddle less that of the adsorbed complex. The path itself starts 0.35 eV above the latter, and no barrier between those two was calculated.", "eV": {"r²SCAN+rVV10": 1.64, "HSE06-D3(BJ)": 1.78, "rev-vdW-DF2": 1.6, "RPBE": 1.65}, "agreement": "The slab's 3 methods with dispersion span 0.18 eV, or 11% of r²SCAN+rVV10's value.", "zero_point_term_to_add_eV": {"r²SCAN+rVV10": -0.21}}, {"quantity": "saddle's energy from the gas", "definition": "The energy of the saddle less that of the reactants apart. It's negative where the saddle lies below the gas's level.", "eV": {"r²SCAN+rVV10": -0.05, "HSE06-D3(BJ)": 0.11, "rev-vdW-DF2": 0.12, "RPBE": 0.55}, "agreement": "The slab's 3 methods with dispersion disagree on the sign, and span 0.17 eV. RPBE, without dispersion, has the opposite sign to r²SCAN+rVV10.", "zero_point_term_to_add_eV": {"r²SCAN+rVV10": -0.06}}, {"quantity": "reverse barrier", "definition": "The energy of the saddle less that of the path's end.", "eV": {"r²SCAN+rVV10": 0.94, "HSE06-D3(BJ)": 0.96, "rev-vdW-DF2": 0.6, "RPBE": 0.7}, "agreement": "The slab's 3 methods with dispersion span 0.36 eV, or 38% of r²SCAN+rVV10's value.", "zero_point_term_to_add_eV": {"r²SCAN+rVV10": -0.04}}, {"quantity": "adsorption energy", "definition": "The energy of the adsorbed complex less that of the reactants apart. It's negative where the gas binds, before it reacts. Only places near the reacting sites were searched.", "eV": {"r²SCAN+rVV10": -1.68, "HSE06-D3(BJ)": -1.67, "rev-vdW-DF2": -1.49, "RPBE": -1.09}, "agreement": "The slab's 3 methods with dispersion agree on the sign, and span 0.19 eV, or 11% of r²SCAN+rVV10's value. RPBE, without dispersion, has the same sign as r²SCAN+rVV10.", "zero_point_term_to_add_eV": {"r²SCAN+rVV10": 0.15}}, {"quantity": "reaction energy", "definition": "The energy of the path's end less that of the reactants apart. It's negative where the step releases energy. The product is the minimum in which this path ends, relaxed again from a start with unpaired spins, and may not be the lowest.", "eV": {"r²SCAN+rVV10": -0.98, "HSE06-D3(BJ)": -0.85, "rev-vdW-DF2": -0.48, "RPBE": -0.15}, "agreement": "The slab's 3 methods with dispersion agree on the sign, and span 0.50 eV, or 51% of r²SCAN+rVV10's value. RPBE, without dispersion, has the same sign as r²SCAN+rVV10.", "zero_point_term_to_add_eV": {"r²SCAN+rVV10": -0.02}}], "rate_constants": {"about": "log₁₀ of rates in s⁻¹ over one saddle at one site, by harmonic transition-state theory. Each takes its method's energies, and r²SCAN+rVV10's quantum vibrations of the atoms that the zero-point terms cover, with those under 50 cm⁻¹ raised to that. The spread is that of the methods with dispersion. It isn't the whole error, since tunnelling, other paths, anharmonic motion and the other atoms' entropy are left out. None is given where a barrier is too low for the theory, or from a molecule that the method binds by under 3kT. They haven't been checked against measurements, and aren't rates of growth or etching.", "tables": [{"of": "From the gas over the saddle. It's for a free site and an ideal gas at 1 Torr, and holds while adsorbed molecules mostly desorb again. None is given where they would mostly fill the site.", "rates": [{"celsius": 400, "log10_per_second": {"r²SCAN+rVV10": null, "HSE06-D3(BJ)": null, "rev-vdW-DF2": 1.4, "RPBE": -1.9}}, {"celsius": 600, "log10_per_second": {"r²SCAN+rVV10": 2.5, "HSE06-D3(BJ)": 1.6, "rev-vdW-DF2": 1.6, "RPBE": -1.0}, "spread_in_decades": 0.9}, {"celsius": 800, "log10_per_second": {"r²SCAN+rVV10": 2.5, "HSE06-D3(BJ)": 1.7, "rev-vdW-DF2": 1.7, "RPBE": -0.3}, "spread_in_decades": 0.8}, {"celsius": 1000, "log10_per_second": {"r²SCAN+rVV10": 2.5, "HSE06-D3(BJ)": 1.9, "rev-vdW-DF2": 1.9, "RPBE": 0.1}, "spread_in_decades": 0.6}]}, {"of": "From the adsorbed complex over the saddle. The molecule can desorb instead, so this doesn't rank gases by how readily they react.", "rates": [{"celsius": 400, "log10_per_second": {"r²SCAN+rVV10": 1.5, "HSE06-D3(BJ)": 0.4, "rev-vdW-DF2": 1.8, "RPBE": 1.4}, "spread_in_decades": 1.4}, {"celsius": 600, "log10_per_second": {"r²SCAN+rVV10": 4.0, "HSE06-D3(BJ)": 3.2, "rev-vdW-DF2": 4.2, "RPBE": 4.0}, "spread_in_decades": 1.0}, {"celsius": 800, "log10_per_second": {"r²SCAN+rVV10": 5.6, "HSE06-D3(BJ)": 5.0, "rev-vdW-DF2": 5.8, "RPBE": 5.6}, "spread_in_decades": 0.8}, {"celsius": 1000, "log10_per_second": {"r²SCAN+rVV10": 6.8, "HSE06-D3(BJ)": 6.2, "rev-vdW-DF2": 6.9, "RPBE": 6.7}, "spread_in_decades": 0.7}]}, {"of": "Backwards from the path's end over the saddle.", "rates": [{"celsius": 400, "log10_per_second": {"r²SCAN+rVV10": 5.6, "HSE06-D3(BJ)": 5.4, "rev-vdW-DF2": 8.2, "RPBE": 7.4}, "spread_in_decades": 2.8}, {"celsius": 600, "log10_per_second": {"r²SCAN+rVV10": 7.2, "HSE06-D3(BJ)": 7.0, "rev-vdW-DF2": 9.1, "RPBE": 8.5}, "spread_in_decades": 2.1}, {"celsius": 800, "log10_per_second": {"r²SCAN+rVV10": 8.1, "HSE06-D3(BJ)": 8.0, "rev-vdW-DF2": 9.7, "RPBE": 9.2}, "spread_in_decades": 1.7}, {"celsius": 1000, "log10_per_second": {"r²SCAN+rVV10": 8.8, "HSE06-D3(BJ)": 8.7, "rev-vdW-DF2": 10.2, "RPBE": 9.7}, "spread_in_decades": 1.5}]}]}, "notes": ["HSE06-D3(BJ)'s values are less sure, since the program warned of the surface before the step, the saddle, the path's end and the adsorbed complex (dispersion reference change)."], "states": {"about": "All of these are r²SCAN+rVV10's, unless a key names another method. An atom's number is its place in the cell, and a bonded neighbour is any atom within about 1.3 times the sum of the covalent radii, which at a saddle can be a mere contact. Energies count from the surface before the step, with any arriving gas far away. An imaginary wavenumber is from DFT's curvature along a direction that the optimiser's model gave, so its size is a lower limit. Stiff vibrations are the harmonic ones above 1300 cm⁻¹, of the atoms around the reacting bonds alone. Bader's charges are left out where their basins were doubtful, and on a slab with covalent bonds between like atoms, where their signs can mislead. Löwdin's are on another scale, and are too positive by the electrons that their orbitals miss, as their mean shows. Atoms' moments are Hirshfeld's. A slab's gap and edges are those of the whole thin slab at its k-points, surface states and underside included, so they aren't the material's own. Those points omit Γ, so they can overstate even the slab's gap, and serve only to compare states. Where a molecule has no bound empty level, its LUMO is a state of its box. The dipole is the whole cell's, and is positive where its positive end is on top.", "in_order": [{"state": "the surface before the step", "is": "a minimum", "bonded_neighbours_Å": {"Ge11": "Si27 2.38, Si23 2.38, Si12 2.41", "Ge15": "Si16 2.45, Si27 2.46, Si31 2.46"}, "loewdin_charges_e": {"Ge11": 0.17, "Ge15": -0.16, "mean of all atoms": 0.04}, "gap_eV": {"r²SCAN+rVV10": 0.61, "HSE06-D3(BJ)": 0.99}, "band_edges_from_the_vacuum_eV": {"r²SCAN+rVV10": {"highest_filled": -5.33, "lowest_empty": -4.73}, "HSE06-D3(BJ)": {"highest_filled": -5.49, "lowest_empty": -4.51}}, "dipole_e_Å": -0.3}, {"state": "the arriving gas", "is": "a molecule of NH₃", "lengths_Å": {"N145–H146": 1.01}, "stiff_vibrations_per_cm": [1670, 1671, 3473, 3592, 3595], "bonded_neighbours_Å": {"N145": "H146 1.01, H147 1.01, H148 1.01", "H146": "N145 1.01"}, "loewdin_charges_e": {"N145": -0.82, "H146": 0.33, "mean of all atoms": 0.04}, "homo_lumo_gap_eV": {"r²SCAN+rVV10": 6.23, "HSE06-D3(BJ)": 6.76}}, {"state": "the adsorbed complex", "is": "a minimum off the path, the lowest that was found with the gas whole, which may lie at another site", "energy_eV": -1.68, "lengths_Å": {"N145–H146": 1.02, "N145–Si16": 1.95, "H147–Si16": 2.5}, "stiff_vibrations_per_cm": [1319, 1622, 1638, 3372, 3466, 3495], "bonded_neighbours_Å": {"Si16": "N145 1.95, Si32 2.35, Si28 2.35, Ge15 2.49", "N145": "H146 1.02, H147 1.02, H148 1.02, Si16 1.95", "H146": "N145 1.02", "H147": "N145 1.02"}, "loewdin_charges_e": {"Si16": 0.35, "N145": -0.62, "H146": 0.37, "H147": 0.37, "mean of all atoms": 0.04}, "gap_eV": {"r²SCAN+rVV10": 0.64, "HSE06-D3(BJ)": 1.02}, "dipole_e_Å": 0.26, "other_bonds_since_the_reactants": "Si16–N145 formed"}, {"state": "the path's start", "is": "a minimum", "energy_eV": -1.33, "lengths_Å": {"N145–Ge11": 2.1, "H146–Ge15": 3.59, "N145–H146": 1.02}}, {"state": "the saddle", "is": "a saddle", "energy_eV": -0.05, "lengths_Å": {"N145–Ge11": 1.94, "H146–Ge15": 1.7, "N145–H146": 1.66}, "angles_deg": {"H146–N145–Ge11": 103, "N145–H146–Ge15": 144}, "imaginary_wavenumber_per_cm": 930, "stiff_vibrations_per_cm": [1546, 3463, 3565], "bonded_neighbours_Å": {"Ge11": "N145 1.94, Si27 2.39, Si23 2.45, Si12 2.49", "Ge15": "H146 1.70, Si27 2.41, Si16 2.42, Si31 2.42", "N145": "H147 1.01, H148 1.02, Ge11 1.94", "H146": "Ge15 1.70"}, "loewdin_charges_e": {"Ge11": 0.29, "Ge15": -0.11, "N145": -0.71, "H146": 0.11, "mean of all atoms": 0.04}, "gap_eV": {"r²SCAN+rVV10": 0.56, "HSE06-D3(BJ)": 0.92}, "dipole_e_Å": 0.0}, {"state": "the path's end", "is": "a minimum", "energy_eV": -0.98, "lengths_Å": {"N145–Ge11": 1.86, "H146–Ge15": 1.53, "N145–H146": 3.75}, "stiff_vibrations_per_cm": [1565, 2087, 3469, 3564], "bonded_neighbours_Å": {"Ge11": "N145 1.86, Si27 2.39, Si23 2.41, Si12 2.45", "Ge15": "H146 1.53, Si31 2.39, Si27 2.39, Si16 2.44", "N145": "H147 1.01, H148 1.02, Ge11 1.86", "H146": "Ge15 1.53"}, "loewdin_charges_e": {"Ge11": 0.37, "Ge15": 0.06, "N145": -0.8, "H146": 0.0, "mean of all atoms": 0.04}, "moments_muB": {"cell": 0.0, "Si16": -0.57, "Si12": 0.56}, "gap_eV": {"r²SCAN+rVV10": 0.57, "HSE06-D3(BJ)": 0.93}, "dipole_e_Å": -0.17}]}, "structures": {"about": "Positions in Å of the reacting groups and the atoms that hold them, with the vacuum along +z. The slab is periodic in its plane, so two bonded atoms may be printed a cell apart. The minima and saddles are r²SCAN+rVV10's.", "the path's start": "Ge11 8.52 7.69 14.78; Si12 10.93 7.69 15.33; Ge15 8.27 11.53 15.38; Si16 10.56 11.51 14.55; Si23 7.81 5.64 13.75; Si27 7.80 9.73 13.77; Si31 7.78 13.35 13.81; N145 7.57 7.65 16.65; H146 7.85 8.46 17.20; H147 7.82 6.80 17.15; H148 6.56 7.67 16.54", "the saddle": "Ge11 8.51 7.82 14.96; Si12 10.97 7.73 15.32; Ge15 8.33 11.40 15.13; Si16 10.67 11.49 14.53; Si23 7.79 5.74 13.89; Si27 7.83 9.64 13.56; Si31 7.74 13.37 13.86; N145 7.82 8.60 16.59; H146 7.98 10.23 16.32; H147 8.31 8.32 17.43; H148 6.82 8.45 16.74", "the path's end": "Ge11 8.35 7.67 15.03; Si12 10.80 7.69 14.96; Ge15 8.42 11.54 15.04; Si16 10.86 11.56 14.94; Si23 7.80 5.68 13.80; Si27 7.77 9.62 13.77; Si31 7.78 13.45 13.75; N145 7.77 7.84 16.79; H146 7.86 11.58 16.47; H147 8.02 7.03 17.35; H148 6.76 7.94 16.84"}, "notes_on_the_results": {"doubts": ["A further relaxation, which began with an unpaired electron on each lone dangling bond, lowered the path's end by 0.15 eV in r²SCAN+rVV10, and the values use that form. The way to it wasn't calculated, and any other state with two such bonds may be too high by about as much.", "In the adsorbed complex the molecule is bonded to Si16, outside the named site. So a value that counts from or to that complex isn't this site's own."]}, "run_times": ["relaxations with the learned potential PET-MAD and D3(BJ) (144 atoms): 35 s on 8 vCPUs (Intel Xeon).", "r²SCAN+rVV10 relaxation in our DFT code, with the learned potential PET-MAD choosing the steps, 8 runs (144 to 150 atoms): 66 to 143 s each on 16 vCPUs (AMD EPYC).", "r²SCAN+rVV10 single point in our DFT code, with a search for lower electronic states, 10 runs (144 to 148 atoms): 112 to 411 s each on 16 vCPUs (AMD EPYC, Intel Xeon).", "search for the step's paths with the learned potential PET-MAD and D3(BJ) (148 atoms): 2,723 s on 16 vCPUs (Intel Xeon).", "r²SCAN+rVV10 relaxation of a molecule in our DFT code, with the learned potential PET-MAD choosing the steps (4 atoms): 12 s on 8 vCPUs (AMD EPYC).", "r²SCAN+rVV10 single point of a molecule in our DFT code, with a search for lower electronic states (4 atoms): 13 s on 8 vCPUs (AMD EPYC).", "r²SCAN+rVV10 search for saddles and their ends in our DFT code, with the learned potential PET-MAD choosing the steps (148 atoms): 1,199 s on 16 vCPUs (AMD EPYC).", "rev-vdW-DF2 single point of a molecule in our DFT code, with a search for lower electronic states (4 atoms): 10 s on 8 vCPUs (AMD EPYC).", "RPBE single point of a molecule in our DFT code, with a search for lower electronic states (4 atoms): 6 s on 8 vCPUs (AMD EPYC).", "HSE06-D3(BJ) single point of a molecule in our DFT code, with a search for lower electronic states (4 atoms): 11 s on 8 vCPUs (AMD EPYC).", "rev-vdW-DF2 single point in our DFT code, with a search for lower electronic states (144 atoms): 73 s on 16 vCPUs (AMD EPYC).", "RPBE single point in our DFT code, with a search for lower electronic states (144 atoms): 47 s on 16 vCPUs (AMD EPYC).", "HSE06-D3(BJ) single point in our DFT code, with a search for lower electronic states (144 atoms): 20 s on one H200.", "rev-vdW-DF2 single points on 3 structures in our DFT code, with a search for lower electronic states (148 atoms): 409 s on 16 vCPUs (AMD EPYC).", "RPBE single points on 3 structures in our DFT code, with a search for lower electronic states (148 atoms): 399 s on 16 vCPUs (AMD EPYC).", "HSE06-D3(BJ) single points on 3 structures in our DFT code, with a search for lower electronic states (148 atoms): 2,215 s on 16 vCPUs (AMD EPYC).", "r²SCAN+rVV10 force constants by finite differences in our DFT code, 4 runs (144 to 148 atoms): 375 to 2,176 s each on 16 vCPUs (AMD EPYC).", "r²SCAN+rVV10 force constants by finite differences in our DFT code (4 atoms): 40 s on 8 vCPUs (AMD EPYC)."]}